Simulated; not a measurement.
{"formula": "HfNCl", "space_group": "R-3m", "property": "quasiparticle band gap", "method": {"name": "G₀W₀ from r²SCAN, without phonons or spin–orbit coupling, but for the values that name the coupling", "program": "dft", "known_error": "We have no test on such halides, and in our tests on 47 oxides of early transition metals G₀W₀ from r²SCAN was 0.3 eV wider than the measured band gaps on average, and 1.2 above the edges of absorption."}, "notes": ["For the gap with spin–orbit coupling, each band edge is moved as the coupling moves it in r²SCAN.", "Excitons absorb light below this gap: in our calculations on halides by 0.1 eV in a network with a narrow gap, as in PbI₂, and by 0.5 to 2.3 eV where the gap is wide or the complexes are separate, as in NaCl, LiF and Cs₂TiBr₆.", "The DFT code gives the quasiparticle levels, and our own scripts extrapolate them in plane waves and k-points and interpolate them onto a denser mesh of k-points.", "Coordinates of k are in the reciprocal axes of the conventional cell."], "structure": {"cell": {"a": 3.565, "c": 27.67}, "sites": [["Hf", "6c", 0, 0, 0.1196], ["N", "6c", 0, 0, 0.1976], ["Cl", "6c", 0, 0, 0.3878]], "relaxed_in": "r²SCAN+rVV10", "starting_structure": "a calculated one from the Materials Project"}, "values": {"band_gap_eV": 3.57, "gap_type": "indirect", "valence_top_at": "Γ", "conduction_bottom_at": "near k = (0.33, 0.33, 0)", "least_direct_gap_eV": 3.86, "least_direct_gap_at": "near k = (0.33, 0.33, 0)", "numerical_error_eV": 0.09, "quasiparticle_weight_at_valence_top": 0.79, "quasiparticle_weight_at_conduction_bottom": 0.82, "gap_between_the_same_states_in_r²SCAN_eV": 2.49, "gap_between_the_same_states_with_bare_exchange_eV": 9.9, "band_gap_with_spin_orbit_eV": 3.55, "least_direct_gap_with_spin_orbit_eV": 3.84}, "measured": ["Measured: band gap 3.5 eV (β, indirect, approximate).", "Measured: smallest direct gap 4.0 eV (powder, optical spectroscopy)."], "ground_state": {"method": "r²SCAN+rVV10", "program": "dft", "energy_above_hull_meV_per_atom": 0, "band_gap_eV": 2.48, "band_gap_with_spin_orbit_eV": 2.46, "magnetic_order": "none"}, "notes_on_the_results": {"notes": ["G₀W₀ starts from r²SCAN without rVV10, whose gap on this structure is 2.49 eV.", "On 64 k-points, with the screening and the empty bands cut off at 100 eV, G₀W₀'s gap is an unconverged 3.39 eV. Extrapolating the mesh, from 32 and 64 points, changes that by −0.07 eV. Extrapolating the basis, by runs with harder PAW files and cutoffs of up to 260 eV on a coarser mesh, and by a remainder that is fitted to higher cutoffs in small cells, changes it by +0.25 eV. An edge lies between the mesh's points, where the correction is interpolated. The numerical error is about ±0.09 eV, mostly from the basis.", "Spin–orbit coupling changes r²SCAN's gap by under 0.02 eV."]}, "run_times": {"this_property": ["G₀W₀@r²SCAN quasiparticle energies with their ground state, 6 runs (6 atoms): from 8 s (16 k-points, 269 bands, 100 eV screening cutoff) to 41 s (16 k-points, 1,004 bands, 260 eV screening cutoff) on 4 vCPUs (AMD EPYC), summing to 1.8 min.", "r²SCAN+rVV10 single point with band energies, 2 runs (6 atoms, 100 k-points): 5 s (bands at 1 k-point) and 6 s (bands at 10 k-points) on 4 vCPUs (Intel Xeon).", "r²SCAN single point, 2 runs (6 atoms): 6 s (100 k-points) and 10 s (432 k-points) on 4 vCPUs (AMD EPYC).", "r²SCAN single point with band energies, 2 runs (6 atoms, 100 k-points): 7 s (bands at 12 k-points) and 10 s (bands at 89 k-points) on 4 vCPUs (AMD EPYC).", "r²SCAN+SOC single point with band energies (6 atoms, 100 k-points, with a search for the band edges over many further k-points): 6 s on 16 vCPUs (AMD EPYC).", "r²SCAN single point with band energies (6 atoms, 100 k-points, bands at 1 k-point): 6 s on 4 vCPUs (Intel Xeon).", "Together these used 12 vCPU-minutes."]}}